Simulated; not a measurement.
{"material": "amorphous Y₀.₆Lu₀.₄O₁.₅ on GaP", "family": "amorphous insulators on silicon, germanium and other cubic channels", "design": {"channel": "GaP", "host": "Y", "guest": "Lu", "share": 0.4, "nitrogen": 0}, "what": "one periodic stack of amorphous Y₀.₆Lu₀.₄O₁.₅ and GaP(001), with two interfaces", "formula": "Ga48Lu18Y28O81P40", "method": "A stack is periodic, with two abrupt interfaces on GaP(001), and has no native oxide, interlayer, hydrogen or fixed charge. Both of the channel's faces end in Ga. The insulator has just enough extra anions to take the electrons of the faces' cut bonds. The insulator was melted and quenched between the faces by the learned potential PET-MAD, with every mass set to 25 u, under restraints that keep the channel whole, its back bonds free of anions, the anions apart and the film unpolarised. Then r²SCAN relaxed it for up to about eight steps at one k-point, with the channel's inner planes held, and lined up the two sides by the potentials at their atoms. The insulator's edges are medians over 6 cells of the glass alone, which PET-MAD quenched and r²SCAN relaxed. They are from PBE0 with 1/ε∞ of exact exchange, in one snapshot of PET-MAD's zero-point and 300 K vibrations. The channel's edges are HSE06's at r²SCAN's lattice, with the valence edge raised as spin–orbit coupling raises r²SCAN's. The code is our DFT code, but for the channel's lattice and spin–orbit shift and the glass's ε∞, which are VASP's.", "check_against_measurements": {"summary": "This method failed its check, against internal photoemission from one group on 12 channels and photoemission from seven groups on silicon. Between channels, a change in the insulator's conduction edge over the channel's valence edge was 0.68 eV off (root mean square), where 0.5 was allowed and predicting no change gives 0.70. A change of insulator was 0.69 eV off for electrons, against 0.64, and 0.87 for holes, against 0.92. Without silica, both were about twice as far off as predicting no change. Against internal photoemission, the conduction edges of insulators other than silica lay 0.5 eV too low on silicon, on average, and 0.5 eV too high on germanium. Barriers for holes were 0.7 eV too high on average, and Al₂O₃'s and HfO₂'s on silicon 0.9 to 2.3 eV too high. Nine of the alloy channels weren't compared, SiGe among them. The channel's gap, which the barrier for electrons subtracts, is unchecked, as are the density, the permittivity and the bonds.", "properties": {}}, "caveats": ["The potential feels no long-range field, and it sets where the ions near the interface end up, and so the interface's dipole. Melting eight pairs again in r²SCAN moved their mean barriers by up to 0.7 eV, and the standard errors leave that out.", "A stack has a gap if r²SCAN gives it over 0.3 eV at its one k-point. The others are averaged in, and the mean is unsound if they are the majority.", "By our own rule, a cell is partly crystallised if its cations' strongest Bragg peak is over half a perfect crystal's. Glassy ones have 0.15 to 0.4 of it, and some lie between.", "The hybrid's gaps of these glasses can miss those of real films by about 2 eV either way. Silica's is 9.9 eV against a measured 8.9 (Afanas'ev and Stesmans, 2000)."], "this_stack": {"electron_barrier_ev": 1.176, "hole_barrier_ev": 2.015, "r2scan_gap_at_one_k_point_ev": 2.342}, "mean_of_all_stacks": {"electron_barrier_ev": 1.122, "hole_barrier_ev": 2.069, "percent_with_a_gap": 100.0}, "partly_crystallised": false, "strongest_bragg_peak_of_the_cations": 0.39, "mean_atom_of_the_channel_faces": {"bonds_to_insulator_anions": 1.938, "bonds_to_insulator_cations": 0.0, "bonds_along_the_face": 0.0, "share_with_under_four_bonds": 0.062}, "largest_force_left_ev_angstrom": 0.125, "quench_ps": 13.8, "structure_from_learned_potential": {"lattice_angstrom": [[10.9, 0.0, 0.0], [0.0, 10.9, 0.0], [0.0, 0.0, 31.712]], "sites_fractional": [["Ga", 0.9909, 0.9993, 0.4193], ["Ga", 0.2818, 0.2835, 0.4295], ["Ga", 0.0278, 0.5147, 0.4315], ["Ga", 0.2245, 0.7598, 0.4341], ["Ga", 0.4955, 0.03, 0.4371], ["Ga", 0.7328, 0.2278, 0.431], ["Ga", 0.4944, 0.5133, 0.4298], ["Ga", 0.7733, 0.7645, 0.4289], ["P", 0.1298, 0.3779, 0.3877], ["P", 0.3766, 0.1337, 0.3872], ["P", 0.1281, 0.8797, 0.3828], ["P", 0.368, 0.6409, 0.3907], ["P", 0.6275, 0.38, 0.3898], ["P", 0.8683, 0.1341, 0.3832], ["P", 0.6148, 0.875, 0.3933], ["P", 0.8761, 0.6179, 0.3872], ["Ga", 0.002, 0.2542, 0.3432], ["Ga", 0.2548, 0.0056, 0.3431], ["Ga", 0.0007, 0.7484, 0.3432], ["Ga", 0.253, 0.5074, 0.3447], ["Ga", 0.504, 0.2536, 0.3439], ["Ga", 0.742, 0.9957, 0.3452], ["Ga", 0.5003, 0.7533, 0.3459], ["Ga", 0.7502, 0.4986, 0.3436], ["P", 0.125, 0.125, 0.3008], ["P", 0.375, 0.375, 0.3008], ["P", 0.125, 0.625, 0.3008], ["P", 0.375, 0.875, 0.3008], ["P", 0.625, 0.125, 0.3008], ["P", 0.875, 0.375, 0.3008], ["P", 0.625, 0.625, 0.3008], ["P", 0.875, 0.875, 0.3008], ["Ga", 0.0, 0.0, 0.2578], ["Ga", 0.25, 0.25, 0.2578], ["Ga", 0.0, 0.5, 0.2578], ["Ga", 0.25, 0.75, 0.2578], ["Ga", 0.5, 0.0, 0.2578], ["Ga", 0.75, 0.25, 0.2578], ["Ga", 0.5, 0.5, 0.2578], ["Ga", 0.75, 0.75, 0.2578], ["P", 0.125, 0.375, 0.2148], ["P", 0.375, 0.125, 0.2148], ["P", 0.125, 0.875, 0.2148], ["P", 0.375, 0.625, 0.2148], ["P", 0.625, 0.375, 0.2148], ["P", 0.875, 0.125, 0.2148], ["P", 0.625, 0.875, 0.2148], ["P", 0.875, 0.625, 0.2148], ["Ga", 0.0, 0.25, 0.1719], ["Ga", 0.25, 0.0, 0.1719], ["Ga", 0.0, 0.75, 0.1719], ["Ga", 0.25, 0.5, 0.1719], ["Ga", 0.5, 0.25, 0.1719], ["Ga", 0.75, 0.0, 0.1719], ["Ga", 0.5, 0.75, 0.1719], ["Ga", 0.75, 0.5, 0.1719], ["P", 0.125, 0.125, 0.1289], ["P", 0.375, 0.375, 0.1289], ["P", 0.125, 0.625, 0.1289], ["P", 0.375, 0.875, 0.1289], ["P", 0.625, 0.125, 0.1289], ["P", 0.875, 0.375, 0.1289], ["P", 0.625, 0.625, 0.1289], ["P", 0.875, 0.875, 0.1289], ["Ga", 0.0088, 0.9924, 0.0855], ["Ga", 0.2572, 0.2429, 0.0873], ["Ga", 0.9958, 0.5058, 0.0853], ["Ga", 0.2581, 0.742, 0.0842], ["Ga", 0.508, 0.9928, 0.0854], ["Ga", 0.7536, 0.2433, 0.0863], ["Ga", 0.5052, 0.4958, 0.0839], ["Ga", 0.7504, 0.7479, 0.083], ["P", 0.1318, 0.3712, 0.0475], ["P", 0.3861, 0.1229, 0.043], ["P", 0.1397, 0.8736, 0.0416], ["P", 0.3782, 0.6102, 0.0368], ["P", 0.6359, 0.3685, 0.0424], ["P", 0.879, 0.1096, 0.0413], ["P", 0.6262, 0.8708, 0.0384], ["P", 0.8731, 0.6253, 0.0368], ["Ga", 0.9789, 0.2738, 0.0125], ["Ga", 0.2867, 0.9842, 0.9995], ["Ga", 0.0265, 0.7386, 0.999], ["Ga", 0.2283, 0.4937, 0.9969], ["Ga", 0.5282, 0.2271, 0.0005], ["Ga", 0.7483, 0.0042, 0.993], ["Ga", 0.4906, 0.7471, 0.9937], ["Ga", 0.7751, 0.464, 0.9945], ["O", 0.0759, 0.9281, 0.8732], ["Y", 0.7459, 0.0526, 0.8447], ["Y", 0.9941, 0.7695, 0.4977], ["Y", 0.6841, 0.097, 0.6509], ["Lu", 0.7775, 0.5571, 0.7497], ["O", 0.3953, 0.9476, 0.7042], ["O", 0.3265, 0.4706, 0.8171], ["O", 0.9392, 0.6854, 0.7353], ["O", 0.0585, 0.7246, 0.5621], ["O", 0.0994, 0.6553, 0.4489], ["O", 0.7722, 0.2536, 0.7031], ["O", 0.9151, 0.8285, 0.6609], ["O", 0.7031, 0.9765, 0.7107], ["Lu", 0.1982, 0.3221, 0.8211], ["Lu", 0.5552, 0.8416, 0.7207], ["O", 0.4964, 0.0496, 0.6193], ["Y", 0.0159, 0.2497, 0.4933], ["O", 0.2605, 0.0172, 0.7838], ["Y", 0.6772, 0.5938, 0.8982], ["Y", 0.4237, 0.6268, 0.6378], ["O", 0.0006, 0.4251, 0.7089], ["Y", 0.4234, 0.0615, 0.8328], ["O", 0.3954, 0.3939, 0.4529], ["O", 0.2153, 0.4114, 0.9464], ["O", 0.0715, 0.0813, 0.4606], ["O", 0.4374, 0.2503, 0.558], ["O", 0.4352, 0.7671, 0.771], ["Lu", 0.3247, 0.6592, 0.8334], ["O", 0.6538, 0.294, 0.627], ["O", 0.4593, 0.6621, 0.5715], ["Lu", 0.1783, 0.3741, 0.684], ["Lu", 0.6011, 0.3832, 0.6912], ["Lu", 0.0605, 0.1946, 0.6068], ["O", 0.0691, 0.4142, 0.8619], ["O", 0.7975, 0.6984, 0.4843], ["Y", 0.9315, 0.8953, 0.5912], ["O", 0.6439, 0.0995, 0.4525], ["O", 0.6152, 0.4438, 0.7553], ["O", 0.2016, 0.2932, 0.7475], ["Y", 0.0895, 0.7056, 0.6637], ["Y", 0.8839, 0.3362, 0.8437], ["O", 0.0284, 0.8076, 0.946], ["Lu", 0.2926, 0.9585, 0.6388], ["O", 0.9799, 0.0298, 0.7448], ["O", 0.5345, 0.612, 0.8427], ["O", 0.6952, 0.8345, 0.8711], ["Y", 0.0463, 0.5051, 0.574], ["Y", 0.7661, 0.4926, 0.48], ["Lu", 0.5789, 0.7906, 0.8184], ["O", 0.2299, 0.0543, 0.9504], ["O", 0.155, 0.8815, 0.6914], ["O", 0.7744, 0.9298, 0.9421], ["O", 0.7504, 0.5126, 0.6828], ["Y", 0.3408, 0.3859, 0.5207], ["O", 0.018, 0.2162, 0.6749], ["O", 0.8182, 0.1922, 0.8861], ["O", 0.4302, 0.4334, 0.658], ["Y", 0.7236, 0.2992, 0.563], ["Y", 0.3406, 0.1473, 0.7307], ["O", 0.9093, 0.4525, 0.7843], ["O", 0.689, 0.4528, 0.9457], ["Y", 0.5227, 0.4169, 0.8143], ["O", 0.1459, 0.3771, 0.6161], ["O", 0.5208, 0.2001, 0.6966], ["O", 0.6956, 0.7389, 0.7623], ["O", 0.8839, 0.9193, 0.8186], ["Y", 0.4307, 0.2455, 0.6272], ["O", 0.3868, 0.8706, 0.9689], ["Lu", 0.0044, 0.0113, 0.6778], ["Y", 0.9519, 0.2479, 0.7463], ["Y", 0.0745, 0.5516, 0.9121], ["Lu", 0.8975, 0.8342, 0.8958], ["O", 0.6722, 0.3974, 0.8617], ["O", 0.0316, 0.2122, 0.8117], ["O", 0.2308, 0.5354, 0.5443], ["O", 0.6429, 0.1258, 0.9731], ["O", 0.787, 0.1972, 0.7954], ["O", 0.1788, 0.7033, 0.7893], ["Y", 0.2637, 0.8428, 0.7487], ["Y", 0.5697, 0.9093, 0.9191], ["O", 0.8672, 0.0645, 0.6256], ["Y", 0.7505, 0.9887, 0.5018], ["O", 0.5797, 0.5779, 0.4734], ["O", 0.2149, 0.6744, 0.8879], ["O", 0.2182, 0.2675, 0.483], ["O", 0.3121, 0.9421, 0.5637], ["Lu", 0.4936, 0.0342, 0.5501], ["O", 0.9778, 0.4614, 0.4853], ["O", 0.2649, 0.7469, 0.6254], ["O", 0.1191, 0.6097, 0.9797], ["O", 0.8016, 0.2796, 0.4825], ["O", 0.9304, 0.9394, 0.5262], ["O", 0.4691, 0.2762, 0.9487], ["O", 0.2084, 0.8309, 0.4887], ["O", 0.7651, 0.7612, 0.5839], ["Lu", 0.0723, 0.5633, 0.7578], ["O", 0.192, 0.5756, 0.7011], ["O", 0.5988, 0.9861, 0.7951], ["O", 0.4226, 0.8697, 0.8625], ["O", 0.5967, 0.8806, 0.5196], ["O", 0.572, 0.095, 0.8809], ["O", 0.9156, 0.329, 0.5845], ["O", 0.4688, 0.2136, 0.7854], ["Lu", 0.2698, 0.7378, 0.5554], ["O", 0.7138, 0.4928, 0.5426], ["Y", 0.8529, 0.8656, 0.7532], ["Lu", 0.8849, 0.382, 0.6578], ["Lu", 0.6583, 0.2642, 0.9162], ["Y", 0.2064, 0.8603, 0.9158], ["O", 0.4019, 0.043, 0.4849], ["Lu", 0.2176, 0.0307, 0.5079], ["Y", 0.2884, 0.236, 0.9281], ["O", 0.1048, 0.1609, 0.544], ["O", 0.5732, 0.7149, 0.9444], ["O", 0.8796, 0.6364, 0.8953], ["O", 0.2736, 0.1686, 0.6616], ["O", 0.9514, 0.5699, 0.6313], ["O", 0.2937, 0.1991, 0.8612], ["Lu", 0.6306, 0.6938, 0.5382], ["Y", 0.066, 0.0197, 0.8136], ["O", 0.5753, 0.7211, 0.6682], ["Y", 0.7768, 0.6873, 0.6459], ["Y", 0.6436, 0.1481, 0.7526], ["O", 0.6836, 0.1078, 0.5508], ["O", 0.9064, 0.3689, 0.9748], ["O", 0.1046, 0.9969, 0.6182], ["O", 0.8817, 0.8902, 0.445]]}, "structure_after_r2scan": {"lattice_angstrom": [[10.9, 0.0, 0.0], [0.0, 10.9, 0.0], [0.0, 0.0, 31.712]], "sites_fractional": [["Ga", 0.9848, 0.9947, 0.4229], ["Ga", 0.2823, 0.2779, 0.4297], ["Ga", 0.0221, 0.5158, 0.4296], ["Ga", 0.2202, 0.7499, 0.4342], ["Ga", 0.4988, 0.0212, 0.434], ["Ga", 0.733, 0.2277, 0.4293], ["Ga", 0.4847, 0.5052, 0.4343], ["Ga", 0.769, 0.7573, 0.4313], ["P", 0.1302, 0.3758, 0.3879], ["P", 0.3766, 0.1312, 0.3864], ["P", 0.1255, 0.8795, 0.3847], ["P", 0.3662, 0.635, 0.3916], ["P", 0.6214, 0.3792, 0.3906], ["P", 0.8711, 0.1314, 0.3834], ["P", 0.6153, 0.8693, 0.3928], ["P", 0.8732, 0.6185, 0.3865], ["Ga", 0.0028, 0.2537, 0.3433], ["Ga", 0.2524, 0.0038, 0.3433], ["Ga", 0.9995, 0.7485, 0.3435], ["Ga", 0.252, 0.5051, 0.3448], ["Ga", 0.5032, 0.2525, 0.3438], ["Ga", 0.7423, 0.9938, 0.3455], ["Ga", 0.4976, 0.7495, 0.346], ["Ga", 0.7468, 0.4968, 0.344], ["P", 0.125, 0.125, 0.3008], ["P", 0.375, 0.375, 0.3008], ["P", 0.125, 0.625, 0.3008], ["P", 0.375, 0.875, 0.3008], ["P", 0.625, 0.125, 0.3008], ["P", 0.875, 0.375, 0.3008], ["P", 0.625, 0.625, 0.3008], ["P", 0.875, 0.875, 0.3008], ["Ga", 0.0, 0.0, 0.2578], ["Ga", 0.25, 0.25, 0.2578], ["Ga", 0.0, 0.5, 0.2578], ["Ga", 0.25, 0.75, 0.2578], ["Ga", 0.5, 0.0, 0.2578], ["Ga", 0.75, 0.25, 0.2578], ["Ga", 0.5, 0.5, 0.2578], ["Ga", 0.75, 0.75, 0.2578], ["P", 0.125, 0.375, 0.2148], ["P", 0.375, 0.125, 0.2148], ["P", 0.125, 0.875, 0.2148], ["P", 0.375, 0.625, 0.2148], ["P", 0.625, 0.375, 0.2148], ["P", 0.875, 0.125, 0.2148], ["P", 0.625, 0.875, 0.2148], ["P", 0.875, 0.625, 0.2148], ["Ga", 0.0, 0.25, 0.1719], ["Ga", 0.25, 0.0, 0.1719], ["Ga", 0.0, 0.75, 0.1719], ["Ga", 0.25, 0.5, 0.1719], ["Ga", 0.5, 0.25, 0.1719], ["Ga", 0.75, 0.0, 0.1719], ["Ga", 0.5, 0.75, 0.1719], ["Ga", 0.75, 0.5, 0.1719], ["P", 0.125, 0.125, 0.1289], ["P", 0.375, 0.375, 0.1289], ["P", 0.125, 0.625, 0.1289], ["P", 0.375, 0.875, 0.1289], ["P", 0.625, 0.125, 0.1289], ["P", 0.875, 0.375, 0.1289], ["P", 0.625, 0.625, 0.1289], ["P", 0.875, 0.875, 0.1289], ["Ga", 0.0047, 0.9967, 0.085], ["Ga", 0.2541, 0.2455, 0.0877], ["Ga", 0.9938, 0.5067, 0.0852], ["Ga", 0.2545, 0.7442, 0.0844], ["Ga", 0.5062, 0.9944, 0.0855], ["Ga", 0.7516, 0.2453, 0.0857], ["Ga", 0.5022, 0.4988, 0.0846], ["Ga", 0.7481, 0.7508, 0.0831], ["P", 0.129, 0.3733, 0.0477], ["P", 0.3804, 0.1235, 0.0446], ["P", 0.1344, 0.8754, 0.0426], ["P", 0.3717, 0.6112, 0.0383], ["P", 0.6315, 0.3731, 0.0436], ["P", 0.8746, 0.1138, 0.0397], ["P", 0.6244, 0.875, 0.0384], ["P", 0.8687, 0.6259, 0.0377], ["Ga", 0.9757, 0.2794, 0.0112], ["Ga", 0.2791, 0.9863, 0.0006], ["Ga", 0.018, 0.7421, 0.0], ["Ga", 0.2194, 0.4992, 0.9966], ["Ga", 0.5171, 0.2349, 0.0029], ["Ga", 0.7383, 0.0139, 0.9905], ["Ga", 0.4838, 0.7499, 0.997], ["Ga", 0.7685, 0.4678, 0.9945], ["O", 0.0608, 0.9308, 0.8753], ["Y", 0.7235, 0.0559, 0.8509], ["Y", 0.9865, 0.7741, 0.4996], ["Y", 0.6554, 0.0944, 0.6578], ["Lu", 0.7389, 0.5642, 0.7535], ["O", 0.3724, 0.9417, 0.7038], ["O", 0.2959, 0.4773, 0.8166], ["O", 0.894, 0.6965, 0.7403], ["O", 0.0524, 0.7212, 0.5633], ["O", 0.0932, 0.6519, 0.4513], ["O", 0.7442, 0.2485, 0.7083], ["O", 0.9088, 0.8179, 0.6598], ["O", 0.6703, 0.9728, 0.7167], ["Lu", 0.1774, 0.3218, 0.8208], ["Lu", 0.5266, 0.8327, 0.7217], ["O", 0.479, 0.0463, 0.6213], ["Y", 0.014, 0.252, 0.493], ["O", 0.2382, 0.0126, 0.784], ["Y", 0.6567, 0.5971, 0.8988], ["Y", 0.4206, 0.6263, 0.6333], ["O", 0.0027, 0.4255, 0.7198], ["Y", 0.399, 0.0623, 0.8351], ["O", 0.3763, 0.395, 0.4587], ["O", 0.1969, 0.4113, 0.9475], ["O", 0.0511, 0.0609, 0.4705], ["O", 0.4039, 0.2306, 0.5605], ["O", 0.4023, 0.7678, 0.7739], ["Lu", 0.2931, 0.6637, 0.8342], ["O", 0.6199, 0.2915, 0.6293], ["O", 0.4569, 0.6731, 0.5689], ["Lu", 0.1954, 0.4214, 0.697], ["Lu", 0.5848, 0.3813, 0.6932], ["Lu", 0.078, 0.2108, 0.6171], ["O", 0.0469, 0.414, 0.8619], ["O", 0.8003, 0.6874, 0.4857], ["Y", 0.9014, 0.8958, 0.5928], ["O", 0.64, 0.1014, 0.4489], ["O", 0.5834, 0.4428, 0.7574], ["O", 0.205, 0.2943, 0.7489], ["Y", 0.0822, 0.7101, 0.6586], ["Y", 0.8603, 0.3389, 0.8441], ["O", 0.0065, 0.8167, 0.9486], ["Lu", 0.2744, 0.9605, 0.6373], ["O", 0.9538, 0.0215, 0.7466], ["O", 0.5022, 0.6121, 0.8456], ["O", 0.6702, 0.8177, 0.874], ["Y", 0.0434, 0.4911, 0.5776], ["Y", 0.763, 0.4822, 0.4812], ["Lu", 0.5468, 0.7916, 0.8219], ["O", 0.2194, 0.055, 0.952], ["O", 0.1377, 0.8875, 0.6874], ["O", 0.754, 0.9423, 0.9386], ["O", 0.7397, 0.5065, 0.687], ["Y", 0.2984, 0.3617, 0.5258], ["O", 0.987, 0.2053, 0.6778], ["O", 0.7959, 0.2019, 0.8893], ["O", 0.4022, 0.4383, 0.663], ["Y", 0.7216, 0.3002, 0.5711], ["Y", 0.3179, 0.1395, 0.7309], ["O", 0.87, 0.4738, 0.7905], ["O", 0.6785, 0.454, 0.9468], ["Y", 0.4915, 0.4193, 0.8164], ["O", 0.124, 0.4029, 0.6352], ["O", 0.4943, 0.2002, 0.6997], ["O", 0.6588, 0.7419, 0.7673], ["O", 0.8612, 0.9215, 0.8256], ["Y", 0.4135, 0.2444, 0.629], ["O", 0.3804, 0.8727, 0.9718], ["Lu", 0.977, 0.004, 0.6783], ["Y", 0.9266, 0.2366, 0.7467], ["Y", 0.0529, 0.5465, 0.9137], ["Lu", 0.879, 0.833, 0.8964], ["O", 0.6432, 0.4004, 0.863], ["O", 0.012, 0.2115, 0.8105], ["O", 0.2314, 0.5332, 0.554], ["O", 0.6364, 0.1419, 0.9757], ["O", 0.7662, 0.1939, 0.7994], ["O", 0.1397, 0.7225, 0.7949], ["Y", 0.2328, 0.8336, 0.7466], ["Y", 0.5449, 0.9046, 0.9202], ["O", 0.8228, 0.0379, 0.6322], ["Y", 0.7466, 0.0072, 0.5006], ["O", 0.5832, 0.5779, 0.4725], ["O", 0.1887, 0.6743, 0.8898], ["O", 0.2166, 0.226, 0.4801], ["O", 0.2976, 0.9466, 0.5626], ["Lu", 0.4898, 0.0324, 0.5524], ["O", 0.9735, 0.4502, 0.4811], ["O", 0.2629, 0.7477, 0.625], ["O", 0.1173, 0.6205, 0.9794], ["O", 0.8042, 0.2675, 0.4817], ["O", 0.9134, 0.9392, 0.5288], ["O", 0.4498, 0.2836, 0.9523], ["O", 0.211, 0.8226, 0.4887], ["O", 0.7512, 0.749, 0.587], ["Lu", 0.0281, 0.5832, 0.7647], ["O", 0.1703, 0.6151, 0.7113], ["O", 0.5793, 0.9882, 0.8019], ["O", 0.3959, 0.8711, 0.8672], ["O", 0.6058, 0.886, 0.5209], ["O", 0.5461, 0.0955, 0.8851], ["O", 0.9033, 0.3244, 0.5978], ["O", 0.4447, 0.2106, 0.7886], ["Lu", 0.2611, 0.7348, 0.555], ["O", 0.7132, 0.4847, 0.544], ["Y", 0.8143, 0.8737, 0.7605], ["Lu", 0.8961, 0.3932, 0.6641], ["Lu", 0.6334, 0.2716, 0.9174], ["Y", 0.1881, 0.8594, 0.9176], ["O", 0.4101, 0.0241, 0.4829], ["Lu", 0.2299, 0.0177, 0.5029], ["Y", 0.2723, 0.2374, 0.9294], ["O", 0.111, 0.2939, 0.5514], ["O", 0.5608, 0.7131, 0.9475], ["O", 0.8629, 0.6354, 0.8982], ["O", 0.251, 0.1604, 0.6572], ["O", 0.9396, 0.5713, 0.6341], ["O", 0.2754, 0.2061, 0.8625], ["Lu", 0.63, 0.696, 0.5366], ["Y", 0.0473, 0.0148, 0.8148], ["O", 0.5621, 0.7116, 0.6706], ["Y", 0.7678, 0.6811, 0.6494], ["Y", 0.6174, 0.149, 0.7576], ["O", 0.6689, 0.1202, 0.5498], ["O", 0.9087, 0.3858, 0.9758], ["O", 0.0776, 0.0098, 0.6158], ["O", 0.8712, 0.8874, 0.4467]]}, "definitions": "The barrier for holes is the channel's valence edge less the insulator's, and that for electrons is the insulator's conduction edge less the channel's. By our own rule, the glass's valence edge passes over one filled level for every 20 anions, which in oxides usually puts it 0.2 to 0.7 eV under the highest, and with nitrogen can put it further. Its conduction edge passes over up to as many empty levels that are spread over fewer than ten atoms.", "run_times": ["r²SCAN and HSE06 on the channel's crystal in our DFT code (8 atoms): 15 s on 16 vCPUs (AMD EPYC).", "melt, quench and vibrations of the glass with PET-MAD, 6 runs (100 atoms): 1,882 to 2,860 s each on 4 vCPUs (AMD EPYC).", "r²SCAN relaxation of the glass in our DFT code, 6 runs (100 atoms): 301 to 1,227 s each on 16 vCPUs (AMD EPYC, Intel Xeon).", "levels of the glass in our DFT code, once with HSE06 and twice with dielectric-dependent PBE0, 6 runs (100 atoms): 494 to 802 s each on 16 vCPUs (AMD EPYC, Intel Xeon).", "melt and quench of the insulator on the channel with PET-MAD, 10 runs (215 atoms): 1,007 to 3,226 s each on 16 vCPUs (AMD EPYC).", "r²SCAN relaxation of the stack in our DFT code, 10 runs (215 atoms): 233 to 725 s each on 16 vCPUs (AMD EPYC, Intel Xeon)."]}